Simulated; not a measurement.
{"formula": "YMgNi10", "space_group": "Pmmm", "property": "magnetic ground state among collinear orders", "method": {"name": "r²SCAN", "program": "dft", "known_error": "On metals of V to Ni other than oxides and halides in our tests, it told rightly whether a magnet has a net moment or is an antiferromagnet in 82 of 96, made strong magnets' net moments 14% too large on average, and gave moments to 13 of 22 that have no magnetic order. Its competing phases and elements may have used any of our builds. Put on one zero, their energies agreed within 0.13 meV per atom in nine of ten, but about one magnetic run in fifty ended in another state."}, "notes": ["The moments are spins alone, and a site's is that within a sphere whose radius is about 0.4 of its atom's shortest bond.", "A label such as Ni1 counts that element's sites, in the structure's order.", "Moments that are too large can reverse the polarisation's sign, as they do in iron.", "In our tests r²SCAN made most magnetic metals' net moments too large, a few by over half. A weak moment can be several times too large, and even a large one may not be real."], "caution": "Some of these results are doubtful; see the notes after them.", "structure": {"cell": {"a": 3.926, "b": 4.759, "c": 8.252}, "sites": [["Y", "1a", 0, 0, 0], ["Mg", "1g", 0, 0.5, 0.5], ["Ni", "1d", 0.5, 0, 0.5], ["Ni", "1f", 0.5, 0.5, 0], ["Ni", "2q", 0, 0, 0.3412], ["Ni", "2r", 0, 0.5, 0.1774], ["Ni", "4v", 0.5, 0.2509, 0.253]], "relaxed_in": "r²SCAN", "starting_structure": "a calculated one from the Alexandria database"}, "values": {"magnetic_order": "ferromagnetic", "kind_of_order_is_decided_in_this_method": true, "net_moment_μB_per_formula_unit": 4.62, "magnetisation_T": 0.35, "site_moments_μB": {"Y": -0.08, "Ni1": 0.6, "Ni2": 0.58, "Ni3": 0.49, "Ni4": 0.46, "Ni5": 0.58}, "spin_polarisation_at_fermi_level_percent": -58, "list_of_orders": [{"order": "parallel spins", "energy_meV_per_magnetic_atom": 0}, {"order": "no moments", "energy_meV_per_magnetic_atom": 34}]}, "ground_state": {"method": "r²SCAN", "program": "dft", "energy_above_hull_meV_per_atom": 55}, "notes_on_the_results": {"notes": ["By their coarse meshes of k-points, the list's energies can be several meV off.", "The polarisation is averaged over about 0.1 eV, and is negative since it favours the minority spin.", "This is the lowest state found from 11 collinear starts. The list's distances and energies, per Ni, are from rougher runs with fewer k-points, on the structure relaxed from parallel spins. With the two compared states relaxed and with the full k-points, the best other state lies 34 meV per Ni higher."]}}